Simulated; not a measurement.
{"property": "binding energies and charge levels of a defect pair", "host": "4H-SiC", "formula": "SiC", "space_group": "P6_3mc", "defect": "B on a site of C next to Mg on a site of Si", "symbol": "B_C–Mg_Si", "method": "The defects' values and the gaps are calculated by DFT, and not measured. The main ones are the hybrid HSE06's, with r²SCAN's beside them where those were obtained. The program is the DFT code, a plane-wave PAW code, at 420 eV, with one mean-value k-point in each supercell. In every functional the cell is held at r²SCAN's lattice, and the host's sites and the distances between them are r²SCAN's. At each charge r²SCAN relaxed many starts in the small cell (sites, bonds made or broken, spins and random moves), and the best of those in the main cell. HSE06 then relaxed the best few at the charges that might be stable, with further starts where a carrier might settle on one atom. In the main cell the lowest states' energies add r²SCAN's change from that k-point to a 2×2×2 mesh. Charged cells have Kumagai and Oba's correction (Phys. Rev. B 89, 195205), by our own code, with the static permittivity. Band edges are the perfect crystal's in the same functional, a hybrid's from a coarse mesh plus r²SCAN's change to a fine one, and they aren't shifted to the measured gap. As a check of the size, r²SCAN's lowest structures were relaxed again in the large cell. There is no spin–orbit coupling, dispersion term or vibrational energy. Each run's spin is collinear and fixed. Open shells with no net spin were tried only on dangling bonds in a covalent crystal, or where some moments had turned over by themselves. Holes on separate anions were mostly tried only with parallel spins, so their net spin is undecided.", "known_error": "Against 60 measured levels of pairs, most of them in Si and none a deep one in an oxide, this method's HSE06 missed by 0.09 eV on average and by at most 0.42, so close levels or spins may be in the wrong order, and 14 of the 60 came out metastable or at or beyond a band's edge. Against 18 measured binding energies HSE06 missed by 0.21 eV on average and by at most 0.74, nearly always binding too strongly. Other functionals' values weren't checked against measurements. Levels in wide-gap oxides and nitrides are probably less sure, since they move with the share of exact exchange. The large cell moved about 95% of r²SCAN's levels and bindings by 0.09 eV or less, though it tends to move a layered host's further. Searching 61 defects again, with three times the random moves, found a lower state in HSE06 for 5 of them, by 0.2 to 0.5 eV, and at 7 of 183 stable charges.", "definitions": "The two parts are nearest neighbours of their kinds of site, and an interstitial lies beside its partner or on an atom beside it. A binding energy is the separate parts' energy less the pair's, so it's positive where they attract. At a fixed charge the parts share it in the cheapest way that their counted states allow, which may leave a hole (h⁺) or an electron (e⁻) to the crystal. At a given Fermi level each has its own stable charge, and electrons come and go at that level. A neutral defect is the lowest of its neutral state and its charged ones with their carriers given to the crystal, at the band's edge or self-trapped. Each charge has the lowest sites, shape and spin that were found for it, so a level may join states on unlike sites. Levels are thermodynamic. Stable charges, structures and unlabelled values are HSE06's. A level at or just beyond an edge is of a localised state, and may lie inside the real gap, above all where HSE06's is too narrow. Another functional's values are for the same charges, from its own valence band, and may lie outside its own gap. They're left out where no such state was obtained in it, or its lowest isn't counted. A state isn't counted if a carrier has over 30% of its weight spread on the far half of the atoms, so shallow, hydrogen-like levels are missing, and such a donor or acceptor shows as charged across the gap. Nor is one in which the host breaks down at an extreme charge, by joining its anions with more holes than the parts bring or by further atoms leaving their sites, though most that have a milder charge's shape do count, as do most pairs with v_O at +2. Such states weren't searched in full. A state's energy is its cell's less the perfect cell's, with its electrons exchanged at the valence band's top and no reservoir for its atoms. Its nearest atoms are in Å from its middle. An atom's moment is the spin in its share of the cell, which can be a neighbour's dangling bond's. A small v is a vacancy.", "notes_with_values_in_HSE06_unless_they_name_another_method": ["Some of these results are doubtful; see the notes after them."], "band_gap_eV": {"HSE06": 3.14, "r2SCAN": 2.6}, "binding_energies": {"at_fixed_charge": [{"reaction": "B_C(+1) + Mg_Si(+1) + h⁺ → B_C–Mg_Si(+3)", "binding_eV": {"HSE06": 3.13}}, {"reaction": "B_C(-1) + Mg_Si(0) → B_C–Mg_Si(-1)", "binding_eV": {"HSE06": 1.32, "r2SCAN": 1.06, "r2SCAN_in_the_large_cell": 1.07}}, {"reaction": "B_C(-1) + Mg_Si(-1) → B_C–Mg_Si(-2)", "binding_eV": {"HSE06": 0.14, "r2SCAN": 0.05, "r2SCAN_in_the_large_cell": 0.1}}, {"reaction": "B_C(-1) + Mg_Si(-2) → B_C–Mg_Si(-3)", "binding_eV": {"HSE06": -1.76, "r2SCAN": -1.75, "r2SCAN_in_the_large_cell": -1.74}}], "by_fermi_level_in_HSE06": [{"fermi_level": "the valence band's top", "reaction": "B_C(+1) + Mg_Si(+1) → B_C–Mg_Si(+3) + e⁻", "binding_eV": {"HSE06": 3.13}}, {"fermi_level": "mid-gap", "reaction": "B_C(-1) + Mg_Si(-2) → B_C–Mg_Si(-1) + 2 e⁻", "binding_eV": {"HSE06": 0.02}}, {"fermi_level": "the conduction band's bottom", "reaction": "B_C(-1) + Mg_Si(-2) → B_C–Mg_Si(-3)", "binding_eV": {"HSE06": -1.76}}], "between_neutral_defects_in_HSE06": {"binding_eV": {"HSE06": 1.38}, "with_their_carriers_in_the_crystal": []}, "further_apart_in_r2SCAN": {"charge": -3, "about": "Some pairings beyond nearest neighbours, on the nearest pair's kinds of site, each relaxed once at its spin, with no search. A negative energy means that it's bound more strongly.", "pairings": [{"sites_apart_Å": 3.15, "energy_above_the_nearest_pair_eV": {"r2SCAN": -1.06}}, {"sites_apart_Å": 3.61, "energy_above_the_nearest_pair_eV": {"r2SCAN": -1.09}}, {"sites_apart_Å": 4.4, "energy_above_the_nearest_pair_eV": {"r2SCAN": -1.09}}]}}, "stable_charges_in_HSE06": [3, -1, -2, -3], "charge_transition_levels": [{"transition": "(+3/-1)", "above_valence_band_eV": {"HSE06": 0.7, "r2SCAN": 0.26, "r2SCAN_in_the_large_cell": 0.25}, "below_conduction_band_in_HSE06_eV": 2.44}, {"transition": "(-1/-2)", "above_valence_band_eV": {"HSE06": 1.87, "r2SCAN": 1.44, "r2SCAN_in_the_large_cell": 1.4}, "below_conduction_band_in_HSE06_eV": 1.27}, {"transition": "(-2/-3)", "above_valence_band_eV": {"HSE06": 3.05, "r2SCAN": 2.68, "r2SCAN_in_the_large_cell": 2.68}, "below_conduction_band_in_HSE06_eV": 0.09}], "levels_of_metastable_charges_between": [{"transition": "(+3/+2)", "above_valence_band_eV": {"HSE06": 1.3}, "below_conduction_band_in_HSE06_eV": 1.84}, {"transition": "(+2/+1)", "above_valence_band_eV": {"HSE06": 0.26}, "below_conduction_band_in_HSE06_eV": 2.88}, {"transition": "(+1/0)", "above_valence_band_eV": {"HSE06": 0.6, "r2SCAN": 0.02}, "below_conduction_band_in_HSE06_eV": 2.54}, {"transition": "(0/-1)", "above_valence_band_eV": {"HSE06": 0.65, "r2SCAN": 0.41}, "below_conduction_band_in_HSE06_eV": 2.49}], "parts_alone": {"B_C": {"stable_charges_in_HSE06": [1, 0, -1], "charge_transition_levels": [{"transition": "(+1/0)", "above_valence_band_eV": {"HSE06": 0.09, "r2SCAN": -0.1, "r2SCAN_in_the_large_cell": -0.04}, "below_conduction_band_in_HSE06_eV": 3.05}, {"transition": "(0/-1)", "above_valence_band_eV": {"HSE06": 0.6, "r2SCAN": 0.34, "r2SCAN_in_the_large_cell": 0.31}, "below_conduction_band_in_HSE06_eV": 2.54}]}, "Mg_Si": {"stable_charges_in_HSE06": [1, 0, -1, -2], "charge_transition_levels": [{"transition": "(+1/0)", "above_valence_band_eV": {"HSE06": 0.32, "r2SCAN": 0.02, "r2SCAN_in_the_large_cell": 0.07}, "below_conduction_band_in_HSE06_eV": 2.82}, {"transition": "(0/-1)", "above_valence_band_eV": {"HSE06": 0.69, "r2SCAN": 0.43, "r2SCAN_in_the_large_cell": 0.44}, "below_conduction_band_in_HSE06_eV": 2.45}, {"transition": "(-1/-2)", "above_valence_band_eV": {"HSE06": 1.15, "r2SCAN": 0.88, "r2SCAN_in_the_large_cell": 0.84}, "below_conduction_band_in_HSE06_eV": 1.99}]}}, "states": [{"method": "HSE06, with r²SCAN's change to the finer mesh in its energy", "charge": 4, "stable_for_fermi_levels_eV": null, "net_spin_μB": 1, "structure": "One Mg lies 0.58 Å from a 4-fold site of Si, with 3 C at 2.20 to 2.25 Å, 1 B at 2.27 Å and 1 Si at 2.73 Å. One B lies between the sites, with 3 C at 1.57 to 1.77 Å, 2 Si at 2.19 Å and 1 Mg at 2.27 Å. A 4-fold site of C is empty, 1.37 Å from the Mg and 3.37 Å from the B. Those two atoms are 2.27 Å apart. Its largest moments, in μB, are 0.54 on C.", "energy_eV": {"HSE06": -1187.759}, "of_which_Kumagai_Oba_correction_eV": 2.42}, {"method": "HSE06, with r²SCAN's change to the finer mesh in its energy", "charge": 3, "stable_for_fermi_levels_eV": [0.0, 0.7], "net_spin_μB": 0, "structure": "One Mg lies 0.54 Å from a 4-fold site of Si, with 3 C at 2.07 to 2.26 Å and 1 B at 2.26 Å. One B lies between the sites, with 3 C at 1.57 to 1.77 Å, 2 Si at 2.18 Å and 1 Mg at 2.26 Å. A 4-fold site of C is empty, 1.40 Å from the Mg and 3.38 Å from the B. Those two atoms are 2.26 Å apart.", "energy_eV": {"HSE06": -1188.607}, "of_which_Kumagai_Oba_correction_eV": 1.319, "nearest_atoms": ["Mg 0.46 -0.26 0.13", "B -0.75 0.43 -1.65", "C 0.17 1.59 -1.11", "C -1.30 -0.94 -1.11", "C -1.21 0.70 -3.34", "Si 0.27 1.70 2.22", "Si -1.35 -1.08 2.22", "C 1.95 -1.12 -1.03", "Si 2.01 -1.16 2.25", "Si 0.39 1.71 -3.00", "Si -1.29 -1.19 -3.01", "C -2.84 1.64 -1.00", "Si -1.32 2.56 -0.39", "Si -2.89 -0.14 -0.39"], "next_state_found": {"method": "HSE06, with r²SCAN's change to the finer mesh in its energy", "higher_by_eV": {"HSE06": 0.23}, "net_spin_μB": 0, "structure": "One Mg lies 0.55 Å from a 4-fold site of Si, with 3 C at 2.04 to 2.26 Å and 1 B at 2.24 Å. One B lies between the sites, with 3 C at 1.58 to 1.79 Å, 2 Si at 2.21 Å and 1 Mg at 2.24 Å. A 4-fold site of C is empty, 1.43 Å from the Mg and 3.12 Å from the B. Those two atoms are 2.24 Å apart."}}, {"method": "HSE06, with r²SCAN's change to the finer mesh in its energy", "charge": 2, "stable_for_fermi_levels_eV": null, "net_spin_μB": 1, "structure": "One Mg lies 0.62 Å from a 4-fold site of Si, with 3 C at 2.08 to 2.30 Å, 1 B at 2.27 Å and 1 Si at 2.64 Å. One B lies between the sites, with 3 C at 1.55 to 1.84 Å, 2 Si at 2.20 Å and 1 Mg at 2.27 Å. A 4-fold site of C is empty, 1.34 Å from the Mg and 3.33 Å from the B. Those two atoms are 2.27 Å apart. Its largest moments, in μB, are 0.36 on Si and 0.14 on Si.", "energy_eV": {"HSE06": -1187.307}, "of_which_Kumagai_Oba_correction_eV": 0.594}, {"method": "HSE06, with r²SCAN's change to the finer mesh in its energy", "charge": 1, "stable_for_fermi_levels_eV": null, "net_spin_μB": 2, "structure": "One B lies 0.98 Å from a 4-fold site of Si, with 4 C at 1.68 to 2.12 Å and 1 Mg at 2.04 Å. One Mg lies 0.83 Å from a 4-fold site of C, with 1 B at 2.04 Å, 3 C at 2.38 Å and 3 Si at 2.46 to 2.47 Å. Those two atoms are 2.04 Å apart. Its largest moments, in μB, are 0.32 on Si, 0.32 on Si, 0.32 on Si and 0.30 on Mg.", "energy_eV": {"HSE06": -1187.05}, "of_which_Kumagai_Oba_correction_eV": 0.161}, {"method": "HSE06, with r²SCAN's change to the finer mesh in its energy", "charge": 0, "stable_for_fermi_levels_eV": null, "net_spin_μB": 1, "structure": "One B lies 0.40 Å from a 4-fold site of C, with 3 Si at 1.93 Å and 1 Mg at 2.29 Å. One Mg lies on a 4-fold site of Si, with 3 C at 2.05 to 2.15 Å and 1 B at 2.29 Å. Those two atoms are 2.29 Å apart. Its largest moments, in μB, are 0.50 on C.", "energy_eV": {"HSE06": -1186.447}, "of_which_Kumagai_Oba_correction_eV": 0}, {"method": "HSE06, with r²SCAN's change to the finer mesh in its energy", "charge": -1, "stable_for_fermi_levels_eV": [0.7, 1.87], "net_spin_μB": 0, "structure": "One B lies 0.39 Å from a 4-fold site of C, with 3 Si at 1.92 Å and 1 Mg at 2.33 Å. One Mg lies on a 4-fold site of Si, with 3 C at 2.05 to 2.06 Å and 1 B at 2.33 Å. Those two atoms are 2.33 Å apart.", "energy_eV": {"HSE06": -1185.794}, "of_which_Kumagai_Oba_correction_eV": 0.168, "nearest_atoms": ["B 0.00 -1.09 -0.39", "Mg 0.00 1.09 0.39", "Si 1.65 -1.62 0.44", "Si -1.65 -1.64 0.43", "Si 0.00 -0.69 -2.28", "C 1.70 1.99 -0.33", "C 0.00 1.02 2.45", "C -1.70 1.99 -0.34"], "next_state_found": {"method": "HSE06, with r²SCAN's change to the finer mesh in its energy", "higher_by_eV": {"HSE06": 0.04}, "net_spin_μB": 0, "structure": "One B lies 0.36 Å from a 4-fold site of C, with 3 Si at 1.92 to 1.94 Å and 1 Mg at 2.32 Å. One Mg lies on a 4-fold site of Si, with 3 C at 2.06 Å and 1 B at 2.32 Å. Those two atoms are 2.32 Å apart."}}, {"method": "HSE06, with r²SCAN's change to the finer mesh in its energy", "charge": -2, "stable_for_fermi_levels_eV": [1.87, 3.05], "net_spin_μB": 1, "structure": "One B lies on a 4-fold site of C, with 3 Si at 1.89 to 1.90 Å and 1 Mg at 2.21 Å. One Mg lies on a 4-fold site of Si, with 3 C at 2.07 Å and 1 B at 2.21 Å. Those two atoms are 2.21 Å apart. Its largest moments, in μB, are 0.53 on B and 0.11 on Mg.", "energy_eV": {"HSE06": -1183.924}, "of_which_Kumagai_Oba_correction_eV": 0.672, "nearest_atoms": ["B 0.00 0.00 1.10", "Mg 0.00 0.00 -1.10", "Si 1.60 -0.92 1.52", "Si 0.00 1.85 1.52", "Si -1.60 -0.92 1.52", "C -1.72 0.99 -1.69", "C 0.00 -1.98 -1.69", "C 1.72 0.99 -1.69"], "next_state_found": {"method": "HSE06, with r²SCAN's change to the finer mesh in its energy", "higher_by_eV": {"HSE06": 0.05}, "net_spin_μB": 1, "structure": "One B lies on a 4-fold site of C, with 3 Si at 1.89 to 1.90 Å and 1 Mg at 2.18 Å. One Mg lies on a 4-fold site of Si, with 3 C at 2.07 to 2.08 Å and 1 B at 2.18 Å. Those two atoms are 2.18 Å apart. Its largest moments, in μB, are 0.54 on B and 0.12 on Mg."}}, {"method": "HSE06, with r²SCAN's change to the finer mesh in its energy", "charge": -3, "stable_for_fermi_levels_eV": [3.05, 3.14], "net_spin_μB": 0, "structure": "One B lies on a 4-fold site of C, with 3 Si at 1.85 to 1.86 Å and 1 Mg at 2.12 Å. One Mg lies on a 4-fold site of Si, with 3 C at 2.09 to 2.10 Å and 1 B at 2.12 Å. Those two atoms are 2.12 Å apart.", "energy_eV": {"HSE06": -1180.87}, "of_which_Kumagai_Oba_correction_eV": 1.51, "nearest_atoms": ["B 0.00 0.00 1.06", "Mg 0.00 0.00 -1.06", "Si 1.55 -0.90 1.53", "Si 0.00 1.79 1.53", "Si -1.56 -0.90 1.52", "C 0.00 -1.99 -1.71", "C -1.73 0.99 -1.71", "C 1.73 1.00 -1.71"], "next_state_found": {"method": "HSE06, with r²SCAN's change to the finer mesh in its energy", "higher_by_eV": {"HSE06": 0.21}, "net_spin_μB": 0, "structure": "One B lies on a 4-fold site of C, with 3 Si at 1.84 to 1.86 Å and 1 Mg at 2.10 Å. One Mg lies on a 4-fold site of Si, with 3 C at 2.09 to 2.11 Å and 1 B at 2.10 Å. Those two atoms are 2.10 Å apart."}}], "search": {"charges_tried": [-5, -4, -3, -2, -1, 0, 1, 2, 3, 4, 5], "r2SCAN_relaxations_in_the_small_cell": 610, "r2SCAN_relaxations_in_the_main_cell": 56, "HSE06_relaxations": 29}, "host_crystal": {"lattice": "relaxed in r²SCAN", "primitive_cell_Å": ["3.0775 0.0000 0.0000", "-1.5388 2.6652 0.0000", "0.0000 0.0000 10.0765"], "atoms_Å": ["Si 0.0000 0.0000 10.0762", "Si 0.0000 0.0000 5.0380", "Si 0.0000 1.7768 2.5194", "Si 1.5388 0.8884 7.5577", "C 0.0000 0.0000 1.8885", "C 0.0000 0.0000 6.9268", "C 0.0000 1.7768 4.4143", "C 1.5388 0.8884 9.4526"], "static_permittivity_in_r2SCAN_xx_yy_zz": [9.7, 9.7, 10.4], "supercells": {"small": {"atoms": 96, "nearest_image_Å": 10.7}, "main": {"atoms": 160, "nearest_image_Å": 12.3, "matrix": [[0, 4, 0], [2, -1, -1], [-5, -2, 0]], "k_point": [0.188, 0.145, 0.25]}, "large": {"atoms": 320, "nearest_image_Å": 15.9}}}, "notes_on_the_results": {"notes_with_values_in_HSE06_unless_they_name_another_method": ["B_C–Mg_Si(+3) is metastable: in r²SCAN the same atoms are 1.02 eV lower as another defect, which isn't counted and wasn't itself searched. There: One Mg lies between the sites, with 1 B at 2.11 Å, 4 C at 2.25 to 2.32 Å and 4 Si at 2.44 to 2.56 Å. One B lies 0.67 Å from a 4-fold site of Si, with 3 C at 1.57 to 1.67 Å and 1 Mg at 2.11 Å. A 4-fold site of C is empty, 1.29 Å from the Mg and 2.56 Å from the B. Those two atoms are 2.11 Å apart.", "In r²SCAN, at some Fermi levels, the atoms of B_C–Mg_Si are lower as another defect of charge +3, which isn't counted. There: One Mg lies between the sites, with 1 B at 2.11 Å, 4 C at 2.25 to 2.32 Å and 4 Si at 2.44 to 2.56 Å. One B lies 0.67 Å from a 4-fold site of Si, with 3 C at 1.57 to 1.67 Å and 1 Mg at 2.11 Å. A 4-fold site of C is empty, 1.29 Å from the Mg and 2.56 Å from the B. Those two atoms are 2.11 Å apart."]}, "run_times": ["search of many r²SCAN relaxations, four at a time, in the small cell, 15 runs (96 atoms): 438 to 1,317 s each on 16 vCPUs (AMD EPYC).", "r²SCAN relaxation, in the main cell, 60 runs: 22 to 173 s each on 8 vCPUs (AMD EPYC, Intel Xeon).", "HSE06 band edges, in the primitive cell (8 atoms): 8 s on 32 vCPUs (AMD EPYC).", "r²SCAN band edges, in the primitive cell, 2 runs (8 atoms): 6 to 10 s each on 32 vCPUs (AMD EPYC).", "HSE06 relaxation, in the main cell, 30 runs: 5 to 13 s each on one H100.", "r²SCAN single point, in the main cell on 2×2×2 k-points, 45 runs: 25 to 94 s each on 16 vCPUs (AMD EPYC, Intel Xeon).", "r²SCAN single point, in the main cell, 19 runs: 19 to 53 s each on 8 vCPUs (AMD EPYC, Intel Xeon).", "r²SCAN relaxation, in the large cell: 31 s on 32 vCPUs (AMD EPYC).", "r²SCAN relaxation, in the large cell, 4 runs: 5 to 6 s each on one H100."]}